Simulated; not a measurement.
{"formula": "CuScSeS", "space_group": "C2/m", "property": "infrared spectrum", "method": {"name": "r²SCAN, from the harmonic vibrations at Γ and the Born charges", "program": "dft", "known_error": "In our tests of r²SCAN on 200 measured infrared and Raman lines of 41 crystals, half of the frequencies were within 1.6% and nine in ten within 7%, soft ones worst, but no intensity was compared with a measurement."}, "notes": ["By symmetry, the optical modes are 8Ag + 4Bg, seen in Raman spectra alone; and 3Au + 6Bu, seen in infrared spectra alone.", "Only a few kinds of bond are examined in naming a mode's motion, so it may also stretch others.", "The lines are at their harmonic, transverse frequencies. Stability away from Γ wasn't calculated. Intensities are areas, averaged over directions and for a mole of the formula as it's written. A relative one has the largest as 100, and is null where symmetry forbids the line. Brackets give the direction of the field that is absorbed. Only the main shares of the kinetic energy are given.", "The remaining notes are on the crystal's structure and ground state.", "r²SCAN puts Cu's and Ag's filled d levels too high, so such a compound's gap is typically 0.6 to 1.1 eV too narrow, and can close."], "caution": "Some of these results are doubtful; see the notes after them.", "structure": {"cell": {"a": 13.948, "b": 3.779, "c": 6.601, "beta": 115.74}, "sites": [["Cu", "4i", 0.0648, 0, 0.3909], ["Sc", "4i", 0.2534, 0, 0.2649], ["Se", "4i", 0.1269, 0, 0.8069], ["S", "4i", 0.3655, 0, 0.6914]], "relaxed_in": "r²SCAN", "starting_structure": "a calculated one, made by putting other elements into a structure from the Materials Project or the Crystallography Open Database and relaxing it with the learned potential PET-OMat"}, "values": {"infrared_active_lines": 9, "strongest_line_cm-1": 288, "its_intensity_km_per_mol": 394, "total_intensity_km_per_mol": 1717, "highest_polar_longitudinal_frequency_cm-1": 342, "lines": [{"frequency_cm-1": 83, "symmetry": "Bg", "relative_intensity": null, "raman_active": true, "kinetic_energy": "Cu 56%, Se 26%"}, {"frequency_cm-1": 89, "symmetry": "Ag", "relative_intensity": null, "raman_active": true, "kinetic_energy": "Cu 49%, Se 30%"}, {"frequency_cm-1": 90, "symmetry": "Ag", "relative_intensity": null, "raman_active": true, "kinetic_energy": "Cu 84%"}, {"frequency_cm-1": 97, "symmetry": "Bg", "relative_intensity": null, "raman_active": true, "kinetic_energy": "Se 55%, Cu 33%"}, {"frequency_cm-1": 100, "symmetry": "Au (∥ b)", "relative_intensity": 0, "raman_active": false, "kinetic_energy": "Cu 56%, Se 36%"}, {"frequency_cm-1": 117, "symmetry": "Bu (⊥ b)", "relative_intensity": 2, "raman_active": false, "kinetic_energy": "Cu 66%, Sc 21%", "motion": "stretches Cu–Se"}, {"frequency_cm-1": 143, "symmetry": "Ag", "relative_intensity": null, "raman_active": true, "kinetic_energy": "Sc 54%, Cu 22%, Se 22%"}, {"frequency_cm-1": 157, "symmetry": "Ag", "relative_intensity": null, "raman_active": true, "kinetic_energy": "Se 36%, Sc 28%, S 23%"}, {"frequency_cm-1": 160, "symmetry": "Bu (⊥ b)", "relative_intensity": 13, "raman_active": false, "kinetic_energy": "Cu 50%, S 19%, Se 18%"}, {"frequency_cm-1": 178, "symmetry": "Au (∥ b)", "relative_intensity": 81, "raman_active": false, "kinetic_energy": "Sc 66%, Se 28%"}, {"frequency_cm-1": 185, "symmetry": "Bg", "relative_intensity": null, "raman_active": true, "kinetic_energy": "Sc 80%, Se 19%"}, {"frequency_cm-1": 188, "symmetry": "Bu (⊥ b)", "relative_intensity": 76, "raman_active": false, "kinetic_energy": "Se 51%, Sc 24%, Cu 23%", "motion": "stretches Cu–Se"}, {"frequency_cm-1": 206, "symmetry": "Ag", "relative_intensity": null, "raman_active": true, "kinetic_energy": "Se 58%, Cu 28%", "motion": "stretches Cu–Se"}, {"frequency_cm-1": 224, "symmetry": "Bu (⊥ b)", "relative_intensity": 39, "raman_active": false, "kinetic_energy": "Se 41%, Sc 32%, S 27%"}, {"frequency_cm-1": 245, "symmetry": "Ag", "relative_intensity": null, "raman_active": true, "kinetic_energy": "S 42%, Se 29%, Sc 27%"}, {"frequency_cm-1": 271, "symmetry": "Ag", "relative_intensity": null, "raman_active": true, "kinetic_energy": "S 77%"}, {"frequency_cm-1": 274, "symmetry": "Bu (⊥ b)", "relative_intensity": 57, "raman_active": false, "kinetic_energy": "S 76%"}, {"frequency_cm-1": 288, "symmetry": "Au (∥ b)", "relative_intensity": 100, "raman_active": false, "kinetic_energy": "S 81%", "motion": "stretches Cu–S"}, {"frequency_cm-1": 294, "symmetry": "Bg", "relative_intensity": null, "raman_active": true, "kinetic_energy": "S 88%", "motion": "stretches Cu–S"}, {"frequency_cm-1": 296, "symmetry": "Ag", "relative_intensity": null, "raman_active": true, "kinetic_energy": "Sc 62%, S 36%"}, {"frequency_cm-1": 312, "symmetry": "Bu (⊥ b)", "relative_intensity": 68, "raman_active": false, "kinetic_energy": "Sc 58%, S 40%"}]}, "ground_state": {"method": "r²SCAN", "program": "dft", "energy_above_hull_meV_per_atom": 1, "magnetic_order": "none"}, "notes_on_the_results": {"notes": ["The second strongest line, at 178 cm⁻¹, is 81% as strong as the strongest, so a small error could make them change places.", "The Born charges, as means over directions and each element's atoms, are 0.68 for Cu, 3.84 for Sc, −2.26 for Se and −2.26 for S. A line's dipole needn't follow from the mean Born charges, since their principal values run from 0.48 to 0.99 for Cu, from 2.73 to 4.41 for Sc, from −2.88 to −1.86 for Se and from −2.81 to −1.50 for S."]}, "run_times": {"this_property": ["r²SCAN DFPT Γ-point phonons, permittivity and Born charges with their ground state (8 atoms, 144 k-points, further k-points of its own for the field's response): 46 s on 16 vCPUs (AMD EPYC)."]}}